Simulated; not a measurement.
{"formula": "La5Fe2Cu", "space_group": "I4/mcm", "property": "orbital make-up of the electronic states", "method": {"name": "r²SCAN, with Löwdin's projections of the states", "program": "our DFT code", "known_error": "In our tests on 61 crystals, our DFT code and VASP agreed within 0.05 eV on a centre and 1 point on a share nine times in ten, but another choice of orbitals often changes a share by 10 to 60% of itself, and typically moves a centre by 0.1 eV, or by 0.3 for an early metal's d and 0.7 for a metal's p."}, "notes": ["Our DFT code projects the states on free atoms' orbitals, made orthogonal by Löwdin's method, and our own script averages over energy, so counts and shares are approximate.", "A shell's centre is the mean energy of the middle 80% of its filled states, over all its element's atoms, and its marks are the means around their 10% and 90% points. Its count includes its share of the bonds, so a formally empty shell has one too.", "Energies are from the Fermi level, and states are counted down to −12 eV, or −17 for La 5d. A shell may have gaps between its marks, so its centre is a mean and needn't be a level. Weight in a distant band can pull a mark far out, and the centre too.", "Densities of states are of both spins, and are converged to about 5%, except beside narrow peaks and in dips. Those at the Fermi level are averaged over about 0.1 eV, so beside a steep edge they take in its tail.", "The rest of the states lies in shells that aren't named, such as most elements' outer s, or in no orbital, as between the atoms. Most metals' empty p shells aren't projected on, so their neighbours' counts and shares take in part of that weight.", "The d shell of La is wide enough to take in part of the neighbours' states, so its weight in the filled states and at the Fermi level can be too high.", "The f shell of La is empty in the free atom, so its count is mixed in from other states, and its weight in the filled states and at the Fermi level depends much on the projection.", "The remaining notes are on the crystal's structure and ground state.", "r²SCAN puts the magnetic metals Cr, Fe and Co too low in energy beside many of their compounds, so one that has been made can seem unstable, most of all where that element is among its competing phases.", "r²SCAN can give a metal moments that are too large, or that the real one lacks, and can choose the wrong order."], "values": {"filled_shells": {"La 5d": {"electrons_per_atom": 2.4, "centre_eV": -1.37, "lower_mark_eV": -3.3, "upper_mark_eV": -0.2}, "La 4f": {"electrons_per_atom": 0.2, "centre_eV": -0.97, "lower_mark_eV": -2.9, "upper_mark_eV": -0.1}, "Fe 3d": {"electrons_per_atom": 6.7, "centre_eV": -2.31, "lower_mark_eV": -3.5, "upper_mark_eV": -0.7}, "Cu 3d": {"electrons_per_atom": 9.7, "centre_eV": -3.01, "lower_mark_eV": -3.1, "upper_mark_eV": -2.9}}, "states_at_the_fermi_level_per_eV_per_atom": 0.88, "mean_states_per_eV_per_atom_in_ranges_from_the_fermi_level": {"−1.5 to 0 eV": 1.17, "−0.3 to 0 eV": 0.97, "0 to 0.3 eV": 0.88, "0 to 1.5 eV": 1.38}, "shares_at_the_fermi_level_percent": {"La 5d": 61, "Fe 3d": 15, "La 4f": 7, "Cu 3d": 1, "the rest": 16}, "states_at_the_fermi_level_per_eV_per_atom_of_its_element": {"La 5d": 0.85, "La 4f": 0.1, "Fe 3d": 0.52, "Cu 3d": 0.072}}, "structure": {"cell": {"a": 7.485, "c": 15.689}, "sites": [["La", "4c", 0, 0, 0], ["La", "16l", 0.1769, 0.6769, 0.1446], ["Fe", "8h", 0.3924, 0.8924, 0], ["Cu", "4a", 0, 0, 0.25]], "relaxed_in": "r²SCAN", "starting_structure": "a guess, made by putting other elements into a known structure and scaling its cell"}, "ground_state": {"method": "r²SCAN", "program": "our DFT code", "energy_above_hull_meV_per_atom": 142, "magnetic_order": "antiferromagnetic"}, "notes_on_the_results": {"notes": ["Within 1.5 eV of the Fermi level the density of states, per eV and atom and averaged over about 0.1 eV, is highest (2.03) at the upper end of that range. Within 1.5 eV of the Fermi level it is lowest (0.78) at the lower end of that range."]}, "run_times": {"this_property": ["Our DFT code, r²SCAN single point with density of states (16 atoms, 6×6×6 k-mesh, 10×10×10 k-mesh for the density of states, spin-polarised): 3.8 min on 16 vCPUs (AMD EPYC)."]}}